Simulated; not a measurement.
{"formula": "Pd8PtSb2", "space_group": "Immm", "property": "plasma frequency and Fermi velocity", "method": {"name": "r²SCAN", "program": "The DFT code and BoltzTraP2 26.3.1", "known_error": "In our tests on 28 metals, its plasma frequencies missed the measured ones by 13% in the median and were mostly too high, most of all in the magnets Fe and FeSn, at 1.7 and 2.6 times the measured."}, "notes": ["BoltzTraP2 interpolated the bands from 1319 irreducible k-points. The sums over the Fermi surface are at 300 K, without spin–orbit coupling. The plasma frequency is Drude's, unscreened. All electrons are taken to have one mean free path λ, which isn't calculated. Correlations that make electrons heavier are left out."], "structure": {"cell": {"a": 4.129, "b": 7.39, "c": 11.862}, "sites": [["Pd", "4g", 0, 0.2879, 0], ["Pd", "4i", 0, 0, 0.1528], ["Pd", "8l", 0, 0.232, 0.3408], ["Pt", "2b", 0, 0.5, 0.5], ["Sb", "4j", 0.5, 0, 0.317]], "relaxed_in": "r²SCAN", "starting_structure": "a calculated one from the Alexandria database"}, "values": {"plasma_frequency_eV": 4.13, "rms_fermi_velocity_1e5_m_per_s": 4.55, "resistivity_times_mean_free_path_1e-16_ohm_m2": 14.8, "lowest_plasma_frequency_eV": 3.71, "highest_plasma_frequency_eV": 4.52, "resistivity_times_mean_free_path_along_best_axis_1e-16_ohm_m2": 12.2, "resistivity_times_mean_free_path_along_worst_axis_1e-16_ohm_m2": 19.0}, "ground_state": {"method": "r²SCAN", "program": "dft", "energy_above_hull_meV_per_atom": 21, "magnetic_order": "none"}, "notes_on_the_results": {"notes": ["The plasma frequency is 4.52 eV along a, 4.12 along c and 3.71 along b, with a root mean square of 4.13. On their own k-mesh, these sums have 0.52 states per eV and atom at the Fermi level.", "The resistivity times λ is 12.2 × 10⁻¹⁶ Ω m² along a, 14.8 along c and 19.0 along b, with a harmonic mean of 14.8."]}, "run_times": {"this_property": ["r²SCAN single point with band energies, 8 runs (11 atoms, 288 k-points): from 11 s (bands at 77 k-points) to 54 s (bands at 659 k-points) on 16 vCPUs (AMD EPYC), summing to 3.6 min.", "BoltzTraP2, band interpolation and Boltzmann transport, 4 runs (11 atoms, 6 bands): from 6 s (77 irreducible k-points) to 13 s (1,319 irreducible k-points) on 4 vCPUs (AMD EPYC), summing to 34 s.", "Together these used 60 vCPU-minutes."]}}